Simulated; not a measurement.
{"film": "amorphous Ta₃N₅", "guest": "Rb", "charge": "+1", "method": "Plane-wave PAW DFT in our DFT code, at Γ, in fixed periodic cells with one added atom of the guest. Many starts were proposed by a learned potential, and r²SCAN found every structure here, with a cutoff of 330 eV, coarse grids and a held total spin. Energies are single points at those structures, with a free spin and the program's search for lower electronic states, in r²SCAN, r²SCAN+rVV10 and PBEsol at 570 eV, and in HSE06 and DD-PBE0 at 510 eV. (The cutoffs are smooth, and the program's warnings quote their upper ends, 10% higher.) Another method may prefer another site, spin or path than r²SCAN's. DD-PBE0 is PBE0 with 1/ε∞ of exact exchange, here 0.11. A full shell with a wide gap was tested for a magnetic state only in r²SCAN. There is no spin–orbit coupling, and no thermal or zero-point term. A cell's highest filled and lowest empty Kohn–Sham levels are given where they lie at the guest, shifted for its images, which can put them outside the gap.", "cells": "The film is modelled by 5 periodic cells, with no surface, which were chosen from 8 for a low energy and a wide gap. They were quenched from the melt, with springs to keep hot anions from pairing: 3 by the learned potential NEP89, under 1 GPa, at a median of about 40 K/ps and 2 by the learned potential PET-MAD-S 1.6 at a median of about 300 K/ps. The learned potential PET-MAD-S 1.6 then annealed each briefly and kept whichever of 230 or more local disturbances lowered it, and r²SCAN+rVV10 relaxed it to zero stress. This record uses 2 of them.", "check_against_measurements": "This film and charge haven't been checked. In the method's main check, which it missed, singly charged ions' barriers in SiO₂ and As₂Se₃ were about a quarter too low. Six looser comparisons were from 56% too low to 31% too high, and four disputed or doubtful measurements were missed by factors of 2 to 9.", "known_errors": "Cells' barriers scatter by a median 21% of their mean. A missed chain leaves a barrier too high, and a missed site too low. Searched twice as hard from another seed, 11 barriers under 2.8 eV moved by a mean of 7% (37% at worst). Higher ones are usually too high: 11 moved by a mean of 12% (39% at worst), mostly downwards. The RPA, at r²SCAN's structures, differed from 113 full shells' barriers by a mean of 4%, and VASP's r²SCAN from 14 barriers by 1%. In cells four times as large, 9 barriers at charge +1 moved by a mean of 1.4%, and 3 other saddles weren't found again. Real films have rarer and deeper traps, and other defects, than a few small cells do.", "film_alone": {"atoms_in_a_cell": {"N": 70, "Ta": 42}, "density_g_per_cm3": 10.28, "r²SCAN_permittivity_at_Γ_as_a_median_of_three_cells": {"static": 42.15, "optical": 8.98}, "gap_at_Γ_eV": {"r²SCAN": 1.71, "r²SCAN+rVV10": 1.7, "PBEsol": 1.41, "HSE06": 2.33, "DD-PBE0": 2.14}}, "definitions": "A cell's barrier is the highest top on the lowest chain of hops found that takes the guest from its lowest site to a site at least 10 Å away, and counts from the lowest site. The search, in r²SCAN, pulled the guest from the low sites in many directions, ran elastic bands between some of them, converged the saddles that mattered, and relaxed to both sides of each. The other methods were run only at the first site and r²SCAN's one or two highest tops, so they can miss their own highest. It's that atom's own barrier, with no field and no other defect. The charge is the whole cell's, and the barrier has no correction for its images. The film's strain energy is that of its atoms as they stand, with the guest taken away, over the untouched film. Its lasting change compares the last site with the first, each emptied and relaxed. Two of the film's atoms count as bonded up to 0.33 Å over their covalent radii's sum, unless both are Si, Ge, B or P and they share two or more N, O or C neighbours. A bond is listed as broken or made only if their distance also changes by over 0.5 Å, and a metal's contacts with metals, Si or Ge aren't listed.", "this_charge's_mean_energy_over_the_stablest_at_mid-gap_eV": {"r²SCAN": 0.0, "HSE06": 0.0}, "mean_barrier_eV": {"r²SCAN": 5.29, "r²SCAN+rVV10": 5.3, "PBEsol": 4.76, "HSE06": 5.12, "DD-PBE0": 5.16}, "methods_spread_percent_of_r²SCAN's": 10, "methods_agree_on_the_cells'_order": true, "rates": {"about": "log₁₀ of the rate a second of such a move, from each method's mean barrier, with an assumed prefactor of 10¹³ a second, no field, and the film and the charge unchanged. An error of 0.2 eV is 1.5 powers of ten at 400 °C.", "100 °C": {"r²SCAN": -58.4, "r²SCAN+rVV10": -58.6, "PBEsol": -51.3, "HSE06": -56.2, "DD-PBE0": -56.7, "r²SCAN's_slowest_and_fastest_cells": [-66.5, -50.4]}, "400 °C": {"r²SCAN": -26.6, "r²SCAN+rVV10": -26.7, "PBEsol": -22.6, "HSE06": -25.3, "DD-PBE0": -25.6, "r²SCAN's_slowest_and_fastest_cells": [-31.1, -22.1]}}, "by_cell": {"cell 1": {"search": "7 paths that a learned potential proposed, 235 pulls and 7 bands met 66 sites and 37 converged saddles, in 13,010 force calls, of which the last 4,954 gained little or nothing.", "barrier_eV": {"r²SCAN+rVV10": 4.72, "PBEsol": 4.31, "HSE06": 4.53, "DD-PBE0": 4.67}, "r²SCAN": {"lowest_site": {"film's_bonds_changed": {"broken": {"Ta–N": 21}, "made": {"Ta–N": 26}}, "neighbours_Å": "N 2.47, N 2.63, N 2.78, N 2.79, N 2.90, Ta 2.92, N 3.12, N 3.12", "guest's_Bader_charge_e": 0.77, "cell's_moment_μB": 0, "film's_strain_energy_eV": -0.09, "atoms_within_3.6_Å_of_the_guest_xyz": "N -1.71 1.43 -1.07; N 2.46 0.53 -0.78; N -0.30 0.73 2.67; N -2.40 -1.35 -0.46; N -0.68 -2.18 1.80; Ta 0.61 -0.92 2.71; N 1.25 2.61 1.16; N 2.01 -1.94 1.40; Ta -3.08 0.18 -1.33; Ta 2.98 -1.54 -0.65; N 2.05 -1.28 -2.48; N -0.97 -3.36 -0.71"}, "highest_top": {"distance_from_the_lowest_site_Å": 2.4, "film's_bonds_changed_since_then": {"broken": {"Ta–N": 3}, "made": {"Ta–N": 1}}, "neighbours_Å": "N 2.30, N 2.53, N 2.59, Ta 2.75, N 2.78, Ta 2.80, N 2.88, N 2.88, N 3.19", "guest's_Bader_charge_e": 0.71, "cell's_moment_μB": 0, "film's_strain_energy_eV": 1.93, "atoms_within_3.6_Å_of_the_guest_xyz": "N 0.29 -0.15 -2.28; N 0.28 -0.64 2.43; N -0.67 2.50 0.07; Ta -1.53 -1.42 1.79; N -2.23 0.34 1.62; Ta 0.87 2.41 -1.12; N 2.48 1.17 -0.86; N -0.08 -2.74 0.87; Ta -1.24 1.93 2.15; Ta 1.05 -2.01 -2.17; N 2.54 -1.78 -0.71; Ta 1.59 -2.03 1.87; N 2.88 -0.47 1.70; N 0.85 2.53 2.16"}, "hops": [{"neighbours_at_the_top_Å": "N 2.30, N 2.53, N 2.59, Ta 2.75, N 2.78, Ta 2.80, N 2.88, N 2.88, N 3.19", "next_site_eV": 2.07, "neighbours_there_Å": "N 2.46, N 2.54, N 2.58, N 2.70, N 2.71, N 2.73, Ta 2.88, N 2.91, N 2.98, Ta 3.04, N 3.09, Ta 3.14", "guest_moves_Å": 6.1, "film's_largest_move_Å": 0.7, "lesser_sites_passed": 1}, {"top_eV": 4.11, "neighbours_at_the_top_Å": "N 2.31, N 2.62, N 2.64, Ta 2.68, N 2.79, N 2.84, N 2.85, N 3.15, N 3.42", "next_site_eV": 1.06, "neighbours_there_Å": "N 2.43, N 2.67, N 2.78, N 2.86, N 2.87, N 2.89, N 2.89, N 2.91, Ta 2.93, N 3.01", "guest_moves_Å": 4.3, "film's_largest_move_Å": 0.5}, {"top_eV": 1.27, "neighbours_at_the_top_Å": "N 2.40, N 2.72, Ta 2.75, N 2.76, N 2.77, N 2.95, N 3.17, N 3.19, N 3.29, N 3.30", "next_site_eV": 0.25, "neighbours_there_Å": "N 2.44, N 2.67, N 2.70, N 2.75, Ta 2.83, N 2.87, N 3.04, Ta 3.10, N 3.13, N 3.38", "guest_moves_Å": 2.4, "film's_largest_move_Å": 0.4}, {"top_eV": 0.52, "neighbours_at_the_top_Å": "N 2.48, N 2.51, N 2.80, N 2.94, N 3.02, N 3.07, N 3.24, N 3.41", "next_site_eV": 0.0, "neighbours_there_Å": "N 2.47, N 2.63, N 2.78, N 2.79, N 2.90, Ta 2.92, N 3.12, N 3.12", "guest_moves_Å": 2.2, "film's_largest_move_Å": 0.8}], "film's_bonds_changed_at_the_end": "none", "lasting_change_in_the_film_eV": 0.0}}, "cell 2": {"search": "4 paths that a learned potential proposed, 347 pulls and 12 bands met 99 sites and 36 converged saddles, in 18,053 force calls, of which the last 5,158 gained little or nothing.", "barrier_eV": {"r²SCAN": 5.89, "r²SCAN+rVV10": 5.87, "PBEsol": 5.22, "HSE06": 5.7, "DD-PBE0": 5.66}, "r²SCAN": {"lowest_site": {"film's_bonds_changed": {"broken": {"Ta–N": 3}, "made": {"Ta–N": 3}}, "neighbours_Å": "N 2.58, N 2.74, N 2.78, N 2.79, N 2.89, N 2.92, N 2.97, N 3.10, N 3.36, N 3.48", "guest's_Bader_charge_e": 0.78, "cell's_moment_μB": 0, "film's_strain_energy_eV": 0.57, "atoms_within_3.6_Å_of_the_guest_xyz": "N 2.01 -1.16 1.12; N 0.84 1.13 2.35; N -1.36 -2.40 -0.33; N -0.52 2.74 -0.07; N -2.88 0.30 0.05; N 0.51 0.97 -2.71; N 0.94 -2.08 -1.91; N 2.67 1.56 0.25; Ta -0.94 2.43 -1.93; Ta -2.74 -1.63 1.02; N -2.06 -0.63 2.58; Ta 0.29 -0.86 -3.30; Ta -0.07 2.79 2.00; Ta 0.49 -3.39 -0.36; N -1.75 -0.85 -2.88; Ta 2.77 0.60 2.05"}, "highest_top": {"distance_from_the_lowest_site_Å": 8.7, "film's_bonds_changed_since_then": {"broken": {"Ta–N": 13}, "made": {"Ta–N": 17}}, "neighbours_Å": "N 2.53, N 2.55, N 2.60, N 2.65, N 2.72, N 3.07", "guest's_Bader_charge_e": 0.75, "cell's_moment_μB": 0, "film's_strain_energy_eV": 5.25, "atoms_within_3.6_Å_of_the_guest_xyz": "N -2.31 0.32 0.98; N -1.35 -2.15 -0.20; N 2.40 0.06 -0.99; N 0.68 1.61 -2.00; N 0.19 -0.26 2.70; N -0.57 -0.64 -2.95; Ta 1.58 -0.10 -2.64; Ta -0.91 1.45 2.67; Ta 2.47 1.97 -0.77; N -1.42 2.77 1.21; Ta 2.14 0.57 2.52; Ta -3.08 -1.36 0.54; Ta -1.77 -2.13 -2.13"}, "hops": [{"top_eV": 5.84, "neighbours_at_the_top_Å": "N 2.50, N 2.52, N 2.52, N 2.58, N 2.70, N 2.73, Ta 2.76, Ta 2.86, Ta 2.92, N 2.98", "next_site_eV": 2.21, "neighbours_there_Å": "N 2.50, N 2.53, N 2.58, N 2.62, N 2.77, N 3.02, N 3.08, Ta 3.20", "guest_moves_Å": 6.0, "film's_largest_move_Å": 1.0, "lesser_sites_passed": 3}, {"top_eV": 3.06, "neighbours_at_the_top_Å": "N 2.50, N 2.50, N 2.54, N 2.70, N 2.75, N 2.87, N 3.27, Ta 3.34", "next_site_eV": 2.28, "neighbours_there_Å": "N 2.56, N 2.60, N 2.65, N 2.68, N 2.74, N 2.77, Ta 3.42, N 3.48", "guest_moves_Å": 0.4, "film's_largest_move_Å": 2.3}, {"top_eV": 4.37, "neighbours_at_the_top_Å": "N 2.52, N 2.58, N 2.69, N 2.72, N 2.81, Ta 2.81, N 2.87, Ta 2.88, N 2.92, N 3.32", "next_site_eV": 4.17, "neighbours_there_Å": "N 2.49, N 2.50, N 2.64, N 2.78, Ta 2.81, Ta 2.85, N 2.91, N 2.94, N 3.08, N 3.09, N 3.18, N 3.18", "guest_moves_Å": 3.6, "film's_largest_move_Å": 1.9, "lesser_sites_passed": 2}, {"top_eV": 4.8, "neighbours_at_the_top_Å": "N 2.52, N 2.54, N 2.61, Ta 2.78, N 2.79, N 2.81, N 2.91, Ta 3.01, N 3.04, N 3.16, N 3.26, N 3.29", "next_site_eV": 2.65, "neighbours_there_Å": "N 2.58, N 2.65, N 2.67, N 2.75, N 2.84, Ta 2.85, N 3.00, N 3.16, N 3.27", "guest_moves_Å": 0.7, "film's_largest_move_Å": 1.6, "lesser_sites_passed": 4}, {"top_eV": 2.97, "top_is": "the highest point of a pull or a band, as no saddle converged", "neighbours_at_the_top_Å": "N 2.63, N 2.69, N 2.75, N 2.76, N 2.83, Ta 2.92, N 2.94, N 3.16, N 3.29", "next_site_eV": 2.65, "neighbours_there_Å": "N 2.65, N 2.69, N 2.70, N 2.77, N 2.85, N 2.90, Ta 2.99, N 3.14, N 3.33, N 3.38", "guest_moves_Å": 0.5, "film's_largest_move_Å": 0.9}, {"top_eV": 5.89, "neighbours_at_the_top_Å": "N 2.53, N 2.55, N 2.60, N 2.65, N 2.72, N 3.07", "next_site_eV": 0.86, "neighbours_there_Å": "N 2.60, N 2.76, N 2.77, N 2.80, N 2.87, N 2.89, N 2.99, N 3.03", "guest_moves_Å": 5.6, "film's_largest_move_Å": 1.2}], "film's_bonds_changed_at_the_end": {"broken": {"Ta–N": 7}, "made": {"Ta–N": 7}}, "lasting_change_in_the_film_eV": 0.68}}}, "run_times": ["further relaxations at one charge, in r²SCAN at the searches' cutoff, in our DFT code, 2 runs (113 atoms): 71 to 106 s each on one H100.", "a stretch of the search for hops, in r²SCAN at the searches' cutoff, in our DFT code, 4 runs (113 atoms): 300 to 1,447 s each on one H100.", "searches for saddles and their ends with a learned potential, and not DFT, 4 runs (113 atoms): 181 to 544 s each on one shared H100.", "saddles from proposed paths, in r²SCAN at the searches' cutoff, in our DFT code, 2 runs (113 atoms): 154 to 200 s each on one H100.", "single points in r²SCAN, with the search for lower states, in our DFT code, 8 runs (112 to 113 atoms): 344 to 974 s each on 8 vCPUs (AMD EPYC 9755).", "single points in r²SCAN, then r²SCAN+rVV10, then PBEsol, with the search for lower states, in our DFT code, 5 runs (113 atoms): 311 to 470 s each on 8 vCPUs (AMD EPYC 9755).", "single points in HSE06, then DD-PBE0, with the search for lower states, in our DFT code, 5 runs (113 atoms): 18 to 61 s each on one H100.", "relaxations of the film with the guest taken out, in r²SCAN at the searches' cutoff, in our DFT code, 2 runs (112 atoms): 260 to 639 s each on 4 vCPUs (AMD EPYC 9755)."]}